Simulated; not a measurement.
{"formula": "YB3O6", "space_group": "Ibam", "property": "point defect", "of": {"defect": "N on O's site", "site": ["O", "16k", 0.1529, 0.3997, 0.1519]}, "method": {"name": "HSE06 supercell at one k-point, with the atoms held where r²SCAN left them after a search in PBEsol, and corrected for its size", "program": "VASP 6.6.1, with our DFT code for the band gap and the permittivities, and pydefect 0.10.1 for the correction"}, "notes": ["Only the nearest neighbours are listed, so longer bonds may be left out.", "The remaining notes are on the crystal's structure and ground state.", "The gap in r²SCAN is typically 20 to 30% too narrow, by our tests."], "caution": "Some of these results are doubtful; see the notes after them.", "structure": {"cell": {"a": 6.062, "b": 8.327, "c": 7.759}, "sites": [["Y", "4a", 0, 0, 0.25], ["B", "4b", 0.5, 0, 0.25], ["B", "8j", 0.1199, 0.3142, 0], ["O", "8j", 0.0664, 0.1588, 0], ["O", "16k", 0.1529, 0.3997, 0.1519]], "relaxed_in": "r²SCAN", "starting_structure": "a calculated one from the Materials Project"}, "values": {"host_band_gap_eV": 6.93, "stable_charges": null, "transition_levels": [{"charges": "+2/0", "above_valence_band_eV": null, "below_conduction_band_eV": null}, {"charges": "0/-1", "above_valence_band_eV": 2.92, "below_conduction_band_eV": 4.01}]}, "ground_state": {"method": "r²SCAN", "program": "our DFT code", "energy_above_hull_meV_per_atom": 0, "magnetic_order": "none"}, "notes_on_the_results": {"notes": ["Charges from +3 to −1 were calculated, in a supercell of 80 atoms whose images lie 9.8 Å apart. There, at one mean-value k-point, away from Γ, VASP relaxed 19 defect structures with PBEsol, and then, with r²SCAN, the best at each charge that the defect held. A relaxation stops, often at its first step in the second functional, once it is predicted to gain under 4 meV more in the first or 8 meV in the second, and that gain is counted. One that runs out of steps may have up to 50 meV left. The size correction (after Kumagai and Oba) uses a static permittivity of 7.4 to 8.9 by axis. Of three sites it is on the one that is lowest at a charge of −1, by 0.00 and 0.39 eV in PBEsol. Its other charges were started only there, and on another site its levels may differ.", "VASP then ran HSE06 on four of the defect's structures and on the perfect cell, with the atoms held. Those are the states that were stable in r²SCAN or might become so, and the hybrid hasn't tested any other charge. The valence-band top is the perfect cell's highest level, moved by r²SCAN's step from its k-point to the true top, and the gap of 6.9 eV is HSE06's by our DFT code.", "The study in r²SCAN has these doubts. The closed shell at a charge of +1 came out unstable beside a stable open one, from whose structure it wasn't started. So a lower form or spin of it may have been missed, and its energy and levels aren't settled. The hybrid ran only on its structures, so a level beside a charge of +1 isn't settled here either.", "As the Fermi level rises through the gap, the defect's charge seems to go from +2 to 0, then −1. (+2/0) isn't settled, and came out 1.04 eV above the valence-band top and 5.89 eV below the conduction-band bottom. It takes more than one electron at once (negative U), and there the charge +1 lies 0.16 eV higher. (0/−1) lies 2.92 eV above the valence-band top and 4.01 eV below the conduction-band bottom.", "Counting from the valence-band top, the study from r²SCAN's energies, in the same gap, has (+2/0) at 0.93 eV; (0/−1) at 2.83 eV. Not all of that study's levels are settled.", "At a charge of −1, it has 2 B at 1.41 to 1.47 Å, where O had 2 B at 1.39 to 1.46 Å, and lies 0.4 Å off the site. At a charge of 0, with one unpaired electron and 74% of the atoms' spin on one N, it has 2 B at 1.42 to 1.50 Å, where O had 2 B at 1.39 to 1.46 Å. At a charge of +2, with one unpaired electron and 86% of the atoms' spin on one N and one O, it has 1 O at 1.37 Å and 2 B at 1.47 to 1.57 Å, where O had 2 B at 1.39 to 1.46 Å, and one O atom has moved 1.0 Å towards the defect's site.", "At a charge of +2, HSE06 leaves a force of 1.0 eV/Å, net of any in the perfect cell, on an atom, so that state might gain up to some tenths of an eV by relaxing.", "HSE06 often makes so wide a gap too narrow, by a few tenths of an eV or, in the widest, by over 2 eV, so levels may lie further from one edge or both than is given, and one just inside the true gap may be missed.", "Another form of this crystal is 1 meV per atom lower, so this one may be unstable to a distortion that this supercell can't hold.", "The remaining notes are on the crystal's structure and ground state.", "The crystal's relaxation began in space group C2/c with 20 atoms in the primitive cell, and ended within 0.03 Å of the higher symmetry of space group Ibam."], "on_the_method": {"known_error": "Only two deep acceptors' levels were checked, which were 0.06 and 0.13 eV deeper than measured."}}, "run_times": {"this_property": ["Our DFT code, r²SCAN single point (20 atoms, 45 k-points): 13 s on 4 vCPUs (Intel Xeon).", "Our DFT code, r²SCAN single point (20 atoms, 6×6×6 k-mesh): 7 s on 16 vCPUs (AMD EPYC).", "Our DFT code, HSE06 single point with band energies (20 atoms, 3×3×3 k-mesh, bands at 1 k-point): 21 s on 16 vCPUs (AMD EPYC).", "Our DFT code, r²SCAN single point with band energies (20 atoms, 100 k-points, bands at 4 k-points): 10 s on 4 vCPUs (Intel Xeon).", "Our DFT code, r²SCAN DFPT Γ-point phonons, permittivity and Born charges with their ground state (20 atoms, 45 k-points, further k-points of its own for the field's response): 19 s on 16 vCPUs (AMD EPYC).", "pydefect, finite-size charge corrections, 22 runs: 2 to 4 s each on 4 vCPUs, summing to 59 s.", "Its runs, timed or not, include those on the perfect crystal, and the semilocal search for the defect's structures."]}}